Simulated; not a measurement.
{"fragment": "O", "formula": "O", "covered_by": "Si*, 16 in the cell, or 13.7 a nm²", "face": "CoSi(100)", "about": "Part of a network of reactions for the thermal atomic layer deposition of CoSi on itself. The slab was cut from the crystal at rev-vdW-DF2's lattice (a = 4.419 Å), and is 7.5 Å thick, with its lowest 50% of atoms held and Co and Si outermost. In rev-vdW-DF2 it had the lowest surface energy, by only 1 to 3%, of 29 endings of 6 low-index faces that aren't polar, each in its smallest cell, at chemical potentials midway between those of the film's equilibria with its two neighbouring solids. In rev-vdW-DF2's tests of this slab with Cl, CO and an adatom, a finer k-mesh than the energies' moved an energy of adsorption by up to 0.008 eV (0.5%), a wider cell (where the site was the same) by 0.005 eV (0.3%), and more held layers by 0.01 eV (0.7%), where the percentages are of those energies' mean size. The clean slab has no moment in rev-vdW-DF2, but r²SCAN+rVV10 has a magnetic state that is 20 meV an atom lower, which isn't used.", "method": "Plane-wave PAW DFT in our DFT code. rev-vdW-DF2 made the structures and vibrations, from starts that learned potentials proposed, and r²SCAN+rVV10, optB88-vdW and RPBE are single points on those structures. optB88-vdW is close kin to rev-vdW-DF2, so their agreement shows little. RPBE has no dispersion, so it binds large fragments too weakly, to the slab and to each other. A star marks what is adsorbed. Energies are electronic, with no zero-point energy unless they say so. PET-MAD ran with D3 dispersion. The slab is Co48Si48, with its lowest 48 atoms held, in a cell of 1.17 nm² by 25 Å, with a dipole correction. Its k-mesh is 2×2 shifted for structures and 3×3 for energies, which are extrapolated from a Gaussian smearing of 0.2 eV. Each energy had a search for lower electronic states. rev-vdW-DF2's also tested for a magnet, and the other methods have spin only where it found one. In a bond or a structure the slab's atoms are marked (s) and the layer's (l), and z is from the slab's highest atom under the layer alone. Atoms count as bonded within 1.22 times the sum of their covalent radii plus 0.1 Å, and hollows of different stacking aren't told apart. Wavenumbers are with the slab held still, so by the reduced mass the stretch of a bond to one of its atoms is too low, by up to about half where that atom is much the lighter. The layer is held still too, so the stretch of a heavy atom's bond to one of its light atoms can be several times too low. The layer serves as the surface. Its atoms stay near their places in the lowest arrangement found in which all touch the slab, and none of the slab's moves by over about 1.8 Å. Each energy is taken against that layer alone. Whatever the equation names is added to the whole layer. Whether such a layer would form, or last at a process's temperature, isn't tested here.", "the_layer_alone_in_rev-vdW-DF2": {"copies_by_their_bonds": {"Si to 1 Co and 1 Si": 6, "Si to 2 Co and 1 Si": 3, "Si to 1 Co": 2, "Si to 2 Co and 2 Si": 2, "Si to 1 Si": 2, "Si to 2 Co and 3 Si": 1}, "contacts_of_bonding_length_between_copies": {"Si–Si": 22}}, "known_errors": ["Against 9 binding energies of H, O and small molecules on Ru, Rh and Ir, derived from measurements, the mean absolute error was 0.33 eV (29% of the mean size) in rev-vdW-DF2, 0.49 (43%) in r²SCAN+rVV10, 0.33 (29%) in optB88-vdW and 0.29 (25%) in RPBE. In rev-vdW-DF2, all of them were too strong. RPBE's error is mostly that of NH₃ and two alkanes, which it binds too weakly or not at all. In rev-vdW-DF2, 7 differences between them of over 0.2 eV (0.61 on average) were 25% off, and 100% had the right sign. So rev-vdW-DF2 missed our pass mark (0.2 eV and 25%, with differences under 50% off and 85% right in sign). Trends between faces are barely tested. No measured case had a halogen, a precursor or a large ligand, or was on Mo or a compound.", "That check is of clean faces. Among spectators only two values were checked, water's binding among O on Ru and CO's barrier to burning among O on Rh (with 0.44 of a layer, against the measured 0.5), and the mean absolute error was 0.18 eV (20% of the mean size) in rev-vdW-DF2, 0.33 (37%) in r²SCAN+rVV10, 0.18 (21%) in optB88-vdW and 0.27 (30%) in RPBE. These are too few for a pass.", "A lower arrangement may exist. A fragment that is no step's reactant has seldom had such a start.", "Of 161 random states and tops on covered faces, a search twice as long from another seed found one lower by over 0.1 eV for 29 (18%), by 1.12 eV at most, and only a higher one for 25. It found one for 1 of the 2 that had none.", "In 14 random cases with no spin in the narrower cells, VASP's r²SCAN+rVV10 gave the saddles' heights over their two ends within 0.008 eV of this program's on average (1.0% of their mean size), and 0.04 eV at worst."], "search": "The learned potential PET-MAD relaxed 32 starts. Another learned potential relaxed the lowest again, with more starts. DFT relaxed 4 of the proposed structures.", "reaction": "H2O(g) → O* + H2(g)", "its_energy_eV": {"covered": {"rev-vdW-DF2": -1.5, "r²SCAN+rVV10": -1.64, "optB88-vdW": -1.63, "RPBE": -1.15, "range": "0.49 eV, 33% of their mean size (0.14 eV without RPBE)", "signs": "agree"}, "clean": {"rev-vdW-DF2": -0.44, "r²SCAN+rVV10": -0.46, "optB88-vdW": -0.57, "RPBE": -0.04}}, "rise_from_the_clean_face_eV": {"rev-vdW-DF2": -1.05, "r²SCAN+rVV10": -1.18, "optB88-vdW": -1.06, "RPBE": -1.11, "range": "0.13 eV, 12% of their mean size (0.13 eV without RPBE)", "signs": "agree"}, "in_rev-vdW-DF2": {"bonded": "O to 2 Si", "bonded_on_the_clean_face": "O to 1 Co and 2 Si", "bonds_to_the_slab_Å": {"O1–Si(l)": [1.68, 1.69]}, "bader_charge_e": -1.63, "work_function_eV": {"the_layer_alone": 4.54, "with_it": 4.63}, "wavenumbers_cm-1": "218 529 669", "structure_Å": "O1 0.00 0.00 2.90; Si(l) 1.04 -0.92 1.96; Si(l) -1.30 0.56 1.98"}, "run_times": ["a search for a fragment's layers with the learned potential PET-MAD (120 atoms): 4,148 s on 16 vCPUs (AMD EPYC).", "anneals by molecular dynamics, and relaxations with a learned potential, and not DFT (112 atoms): 157 s on one shared H100.", "relaxations with a learned potential, and not DFT, 2 runs (112 to 113 atoms): 2 to 5 s each on one shared H100.", "rev-vdW-DF2 relaxation of a slab in our DFT code, 9 runs (112 to 113 atoms): 84 to 226 s each on 16 vCPUs (AMD EPYC, Intel Xeon).", "rev-vdW-DF2 single point on a slab in our DFT code, with a search for lower electronic states, 4 runs (112 to 113 atoms): 29 to 812 s each on 16 vCPUs (AMD EPYC, Intel Xeon).", "a search for a fragment's poses with the learned potential PET-MAD (113 atoms): 103 s on 16 vCPUs (AMD EPYC).", "r²SCAN+rVV10 single point on a slab in our DFT code, with a search for lower electronic states, 2 runs (112 to 113 atoms): 151 to 573 s each on 16 vCPUs (AMD EPYC, Intel Xeon).", "optB88-vdW single point on a slab in our DFT code, with a search for lower electronic states, 2 runs (112 to 113 atoms): 60 to 139 s each on 16 vCPUs (AMD EPYC, Intel Xeon).", "RPBE single point on a slab in our DFT code, with a search for lower electronic states, 2 runs (112 to 113 atoms): 52 to 55 s each on 16 vCPUs (AMD EPYC, Intel Xeon).", "rev-vdW-DF2 force constants of an adsorbate by finite differences in our DFT code (113 atoms): 282 s on 16 vCPUs (AMD EPYC)."]}